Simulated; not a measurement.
{"formula": "Lu2Zr2O7", "space_group": "C2/m", "property": "band gap", "method": {"name": "HSE06, without phonons or spin–orbit coupling, but for the values that name the coupling", "program": "dft"}, "notes": ["The change that spin–orbit coupling makes to the gap is from HSE06 made self-consistent with it.", "Coordinates of k are in the reciprocal axes of the conventional cell."], "values": {"band_gap_eV": 5.82, "gap_type": "indirect", "valence_top_at": "zone-boundary point k = (0, 1, 0.5)", "conduction_bottom_at": "Γ", "least_direct_gap_eV": 5.94, "least_direct_gap_at": "Γ", "band_gap_with_spin_orbit_eV": 5.81, "least_direct_gap_with_spin_orbit_eV": 5.92}, "structure": {"cell": {"a": 6.856, "b": 9.274, "c": 5.538, "beta": 100}, "sites": [["Lu", "4g", 0, 0.3102, 0], ["Zr", "4i", 0.2572, 0, 0.3993], ["O", "2c", 0, 0, 0.5], ["O", "4i", 0.4422, 0, 0.7356], ["O", "8j", 0.2323, 0.1775, 0.1991]], "relaxed_in": "r²SCAN", "starting_structure": "a calculated one from the Alexandria database"}, "ground_state": {"method": "r²SCAN", "program": "dft", "energy_above_hull_meV_per_atom": 133, "band_gap_eV": 4.64, "magnetic_order": "none"}, "notes_on_the_results": {"notes": ["The remaining notes are on the crystal's structure and ground state.", "Another structure of this formula, one built by analogy with a form of Gd₂Zr₂O₇, in space group Fd-3m, lies 26 meV per atom below the crystal."], "on_the_method": {"known_error": "In our tests on crystals other than halides to which it gave 4 to 6 eV, HSE06 missed 14 measured band gaps by 0.4 eV on average, nearly always too narrow, and 28 edges of absorption by as much, either way."}}, "run_times": {"this_property": ["HSE06 single point with band energies (11 atoms, 36 k-points, bands at 6 k-points): 16 s on 16 vCPUs (AMD EPYC).", "r²SCAN+SOC single point with band energies (11 atoms, 36 k-points, with a search for the band edges over many further k-points): 9 s on 16 vCPUs (AMD EPYC).", "HSE06+SOC single point with band energies (11 atoms, 36 k-points, bands at 1 k-point): 69 s on 16 vCPUs (AMD EPYC).", "Together these used 25 vCPU-minutes."]}}